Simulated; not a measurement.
{"formula": "V4O5F7", "space_group": "P1", "property": "a calculation that gave no result", "of": {"calculation": "magnetocrystalline anisotropy", "settings": {"functional": "r2SCAN", "self-consistent": false}}, "method": {"name": "magnetocrystalline anisotropy, for the crystal as relaxed in r²SCAN+U (U = 1 eV on V)", "program": "dft"}, "notes": ["The remaining notes are on the crystal's structure and ground state.", "In our tests on five chlorides and bromides, the gap in r²SCAN with a U was up to 1.5 eV too narrow. We have tested no fluoride, whose gap may be several eV too narrow.", "r²SCAN+U can choose the wrong magnetic order, or give one to a crystal that really has none.", "A U can give moments to a compound with one d electron that really has none, as it does the metal SrVO₃, and VO₂, whose ions really pair."], "caution": "The crystal's structure or ground state is in some doubt; see the notes after the results.", "structure": {"cell": {"a": 5.134, "b": 5.245, "c": 8.846, "alpha": 74.25, "beta": 89.66, "gamma": 60.5}, "sites": [["V", "1a", 0, 0, 0], ["V", "1a", 0.2282, 0.5279, 0.7519], ["V", "1a", 0.4728, 0.9776, 0.4967], ["V", "1a", 0.7546, 0.4784, 0.2655], ["O", "1a", 0.114, 0.2544, 0.3448], ["O", "1a", 0.1276, 0.2231, 0.9213], ["O", "1a", 0.1779, 0.7164, 0.8826], ["O", "1a", 0.3084, 0.7283, 0.6], ["O", "1a", 0.6545, 0.7648, 0.382], ["F", "1a", 0.2604, 0.2341, 0.6365], ["F", "1a", 0.3022, 0.728, 0.1813], ["F", "1a", 0.6243, 0.2568, 0.4342], ["F", "1a", 0.634, 0.218, 0.8379], ["F", "1a", 0.7499, 0.2347, 0.1354], ["F", "1a", 0.7907, 0.7448, 0.0862], ["F", "1a", 0.8054, 0.7314, 0.6788]], "relaxed_in": "r²SCAN+U (U = 1 eV on V)", "starting_structure": "a calculated one from the Materials Project"}, "ground_state": {"method": "r²SCAN+U", "program": "dft", "energy_above_hull_meV_per_atom": 3, "magnetic_order": "ferromagnetic", "kind_of_order_is_decided_in_this_method": false}, "notes_on_the_results": {"notes": ["The anisotropy is not settled, since second variation couldn't be solved, and self-consistent runs alone aren't made for an order of so low a symmetry. The finest k-mesh has 90 points, with a smearing of 0.05 eV.", "The remaining notes are on the crystal's structure and ground state.", "The magnetic order is undecided, since the lowest states are too close to rank with confidence.", "The gap depends on the order: in r²SCAN+U and on the same k-points, another state, with opposed spins and no net moment, has a gap that is 0.10 eV wider."]}, "run_times": {"this_calculation": ["r²SCAN single point with force-theorem magnetic anisotropy, stopped by an error (16 atoms, 90 k-points, spin-polarised): 71 s on 16 vCPUs (AMD EPYC).", "r²SCAN single point (16 atoms, 90 k-points, spin-polarised): 33 s on 16 vCPUs (AMD EPYC).", "pymatgen, Ewald sums of magnetic dipoles: 1 s on 4 vCPUs (AMD EPYC).", "Together these used 28 vCPU-minutes."]}}